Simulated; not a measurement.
{"material": "amorphous Si₇₁Al₁₉La₁₀ oxynitride with 36% N", "family": "silicate glasses and oxynitrides", "design": {"base": "Si", "second": "Al", "second_percent": 19, "third": "La", "third_percent": 10, "fourth": null, "fourth_percent": 0, "nitrogen": 36}, "nominal_atomic_percent": {"Al": 7.39, "La": 3.89, "N": 22.0, "O": 39.12, "Si": 27.6}, "method": "One cell of this glass, which learned potentials quenched from the melt and DFT then relaxed. One cell's values scatter about the glass's. Springs kept the hot anions from pairing. So fast a quench leaves more disorder than a real glass has, and the composition may really crystallise or unmix. VASP then calculated the cells in r²SCAN+rVV10 at one k-point, without spin. A cell counts as relaxed if no force is over 0.15 eV/Å. A learned potential proposes how the ions follow a strain or a field, and directions in which it slides are pinned. That can leave one cell's modulus a fifth too high. The moduli are Voigt's averages, an upper bound. Neighbours are counted within 1.32 times the cation's usual distance to its three nearest anions, and their means are over the cations. The mean bond length averages each kind of bond's median. The formation energy is from the elements' crystals and molecules, whose runs had their own cutoff and k-meshes, with no correction. The electrons' responses are plain r²SCAN's. The spectrum is of independent electrons on a finer mesh, with the empty bands raised by HSE06's shift. Tauc's line is fitted where α is 30,000 to 200,000 per cm, and no gap is given where it ends well below the cells' lowest transitions. The index is at 633 nm, from ε∞ in a finite field, with that spectrum's dispersion.", "check_against_measurements": {"summary": "Against measurements on dense films and bulk glasses of oxides and oxynitrides, this method's mean error, and its root-mean-square error in a change, were: density 1% low and 5% (45 cases); Young's modulus 18% low and 21% (29 cases); index 1% high and 3% (34 cases); dielectric constant κ 3% low and 37% (76 cases); Tauc gap 13% low and 23% (31 cases, and 1 with no value). Over amorphous materials of all sorts, they were 1% high and 2% for 50 bond lengths, and 1% high and 13% for 53 coordination numbers. No formation energy or thermal conductivity was compared.", "properties": {"density": {"bar": "met", "least_change_taken_as_resolved": "12%"}, "Young's modulus": {"bar": "missed, with an error in a change of 21% (23% among films), against a bar of 11% and 64% for predicting no change", "least_change_taken_as_resolved": "26%"}, "refractive index": {"bar": "missed, with an error in a change of 4.1% among films, against a bar of 3.5% and 19% for predicting no change", "least_change_taken_as_resolved": "7%"}, "dielectric constant κ": {"bar": "missed, with an error in a change of 37% (45% among films), against a bar of 15% and 90% for predicting no change", "least_change_taken_as_resolved": "45%"}, "Tauc gap": {"bar": "missed, with an error in a change of 23%, against a bar of 9% and 39% for predicting no change", "least_change_taken_as_resolved": "26%"}, "mean bond length": {"bar": "missed, with an error in a change of 2.7% among films, against a bar of 2% and 22% for predicting no change", "least_change_taken_as_resolved": "4%"}, "mean coordination number": {"bar": "missed, with an error in a change of 13% (15% among films), against a bar of 10% and 69% for predicting no change", "least_change_taken_as_resolved": "17%"}}}, "atoms_in_the_cell": {"Al": 8, "La": 4, "N": 22, "O": 39, "Si": 27}, "density_g_per_cm3": 3.27, "youngs_modulus_gpa": 136.659, "mean_coordination": 4.359, "mean_bond_length_angstrom": 1.84, "formation_energy_ev_per_atom": -2.354, "bulk_modulus_gpa": 88.355, "shear_modulus_gpa": 55.006, "failures": [], "structure_from_the_learned_potential": {"cubic_cell_side_angstrom": 10.792, "positions_angstrom": {"Al": [[0.443, 3.122, 1.756], [0.687, 2.627, 4.73], [7.76, 6.522, 4.57], [0.835, 8.433, 6.537], [5.472, 2.932, 4.046], [2.834, 7.981, 4.318], [8.587, 8.894, 5.808], [9.928, 0.141, 10.209]], "La": [[2.002, 6.283, 9.505], [1.214, 8.892, 1.519], [4.825, 10.377, 2.011], [4.473, 3.764, 0.319]], "N": [[4.498, 4.348, 4.746], [8.378, 6.018, 2.661], [0.434, 6.565, 6.387], [0.754, 2.5, 0.073], [5.301, 8.216, 1.251], [1.037, 10.733, 10.195], [2.052, 6.226, 3.962], [3.954, 2.658, 7.144], [4.545, 7.461, 4.643], [6.635, 3.487, 2.684], [6.429, 1.886, 8.554], [9.308, 3.175, 2.138], [2.438, 8.754, 5.905], [9.347, 1.746, 9.381], [2.511, 3.765, 1.974], [6.097, 1.801, 5.406], [8.231, 5.579, 6.136], [4.054, 5.849, 2.319], [0.709, 8.595, 8.363], [7.558, 0.893, 2.942], [8.227, 10.637, 5.459], [4.413, 6.168, 10.222]], "O": [[5.035, 9.324, 6.593], [2.493, 2.621, 4.779], [6.008, 8.291, 9.376], [9.92, 6.794, 9.414], [9.285, 7.465, 4.858], [9.023, 5.119, 0.372], [6.356, 3.897, 6.904], [5.836, 10.045, 4.263], [6.215, 5.555, 1.031], [6.014, 6.257, 7.803], [0.253, 4.285, 4.9], [9.052, 7.892, 7.317], [6.269, 5.89, 3.774], [2.449, 8.539, 10.353], [9.457, 10.773, 1.085], [10.516, 4.335, 9.135], [2.681, 1.074, 1.457], [10.405, 9.562, 5.897], [1.008, 2.013, 3.066], [9.209, 9.532, 9.432], [1.92, 6.443, 1.034], [10.562, 1.471, 5.575], [2.851, 9.137, 2.998], [4.3, 1.926, 3.085], [7.295, 2.255, 0.38], [6.511, 10.313, 0.345], [2.992, 10.035, 8.221], [10.192, 7.62, 1.56], [2.998, 4.116, 9.278], [1.219, 2.418, 8.227], [7.996, 4.927, 8.775], [0.291, 4.913, 2.128], [10.08, 10.588, 3.514], [2.367, 4.767, 6.347], [7.809, 7.819, 0.397], [3.773, 7.535, 8.041], [8.182, 8.952, 2.685], [3.202, 1.68, 9.782], [7.033, 8.03, 5.385]], "Si": [[7.799, 2.401, 2.021], [3.391, 3.625, 5.794], [4.856, 6.651, 1.02], [2.702, 2.316, 2.848], [1.259, 5.486, 5.326], [6.455, 8.735, 0.095], [9.494, 4.867, 1.917], [5.549, 8.671, 5.194], [4.562, 5.895, 3.991], [9.299, 5.311, 9.618], [7.145, 5.176, 7.385], [1.921, 1.285, 0.0], [5.772, 2.388, 7.069], [9.886, 0.121, 5.117], [2.843, 2.701, 8.494], [9.571, 6.576, 6.252], [8.639, 7.652, 1.767], [6.863, 5.133, 2.436], [8.779, 10.489, 2.503], [9.881, 8.287, 8.737], [0.006, 2.724, 9.35], [5.105, 7.029, 8.905], [7.663, 1.938, 9.592], [1.821, 9.543, 9.248], [3.549, 8.936, 7.135], [2.27, 5.489, 2.325], [6.923, 0.534, 4.639]]}}, "structure_relaxed_by_dft": {"cubic_cell_side_angstrom": 10.772, "positions_angstrom": {"Al": [[0.463, 3.114, 1.766], [0.678, 2.615, 4.732], [7.747, 6.506, 4.558], [0.838, 8.416, 6.53], [5.462, 2.926, 4.035], [2.819, 7.968, 4.301], [8.563, 8.865, 5.807], [9.907, 0.136, 10.191]], "La": [[1.991, 6.289, 9.469], [1.191, 8.922, 1.515], [4.8, 10.349, 2.008], [4.47, 3.765, 0.333]], "N": [[4.49, 4.342, 4.733], [8.375, 6.007, 2.656], [0.436, 6.55, 6.39], [0.752, 2.512, 0.07], [5.313, 8.2, 1.249], [1.03, 10.723, 10.17], [2.042, 6.217, 3.953], [3.943, 2.65, 7.128], [4.536, 7.452, 4.601], [6.623, 3.485, 2.68], [6.396, 1.855, 8.544], [9.305, 3.17, 2.146], [2.433, 8.745, 5.886], [9.322, 1.735, 9.363], [2.486, 3.75, 1.985], [6.078, 1.797, 5.398], [8.221, 5.551, 6.123], [4.042, 5.813, 2.289], [0.721, 8.57, 8.36], [7.551, 0.894, 2.945], [8.201, 10.609, 5.462], [4.415, 6.16, 10.186]], "O": [[5.032, 9.311, 6.569], [2.491, 2.617, 4.768], [6.0, 8.297, 9.349], [9.906, 6.778, 9.406], [9.276, 7.444, 4.848], [9.037, 5.102, 0.377], [6.324, 3.891, 6.918], [5.823, 10.026, 4.247], [6.223, 5.558, 1.015], [6.005, 6.274, 7.755], [0.248, 4.275, 4.897], [9.037, 7.866, 7.312], [6.26, 5.889, 3.753], [2.47, 8.557, 10.353], [9.457, 10.742, 1.092], [10.486, 4.326, 9.088], [2.671, 1.061, 1.459], [10.375, 9.535, 5.906], [1.001, 1.987, 3.074], [9.191, 9.511, 9.417], [1.9, 6.42, 1.002], [10.538, 1.467, 5.591], [2.844, 9.117, 2.975], [4.299, 1.92, 3.069], [7.274, 2.258, 0.389], [6.512, 10.306, 0.351], [2.991, 10.037, 8.198], [10.185, 7.611, 1.56], [2.997, 4.111, 9.263], [1.217, 2.407, 8.207], [7.956, 4.934, 8.78], [0.31, 4.906, 2.165], [10.055, 10.559, 3.527], [2.361, 4.763, 6.343], [7.811, 7.804, 0.383], [3.762, 7.533, 8.017], [8.159, 8.929, 2.683], [3.206, 1.679, 9.774], [7.02, 8.007, 5.365]], "Si": [[7.792, 2.401, 2.023], [3.388, 3.625, 5.789], [4.85, 6.642, 1.006], [2.696, 2.309, 2.861], [1.252, 5.48, 5.318], [6.454, 8.725, 0.092], [9.495, 4.859, 1.925], [5.539, 8.651, 5.17], [4.549, 5.88, 3.963], [9.281, 5.298, 9.6], [7.13, 5.17, 7.37], [1.914, 1.291, 0.0], [5.754, 2.374, 7.061], [9.858, 0.117, 5.132], [2.84, 2.694, 8.477], [9.558, 6.551, 6.243], [8.629, 7.635, 1.761], [6.861, 5.126, 2.42], [8.759, 10.467, 2.505], [9.87, 8.265, 8.728], [10.77, 2.716, 9.326], [5.101, 7.028, 8.877], [7.634, 1.915, 9.578], [1.83, 9.537, 9.233], [3.545, 8.935, 7.111], [2.232, 5.476, 2.31], [6.908, 0.533, 4.635]]}}, "run_times": ["melt and quench on the learned potential PET-MAD-S 1.6 (with VASP's single points, to correct its pressure), 6 runs (98 to 103 atoms): 6,303 to 10,923 s each on 4 vCPUs (AMD EPYC).", "r²SCAN+rVV10 relaxation in VASP, 6 runs (98 to 103 atoms): 211 to 683 s each on 16 vCPUs (AMD EPYC, Intel Xeon).", "r²SCAN response to a field in VASP, 4 runs (98 to 103 atoms): 906 to 1,676 s each on 16 vCPUs (AMD EPYC, Intel Xeon).", "r²SCAN+rVV10 force constants in VASP, 4 runs (98 to 103 atoms): 404 to 1,008 s each on 16 vCPUs (AMD EPYC, Intel Xeon).", "r²SCAN+rVV10 elastic constants in VASP, 6 runs (98 to 103 atoms): 736 to 1,356 s each on 16 vCPUs (AMD EPYC, Intel Xeon).", "HSE06 levels in VASP, 4 runs (98 to 103 atoms): 145 to 306 s each on 16 vCPUs (AMD EPYC).", "r²SCAN optical spectrum in VASP, 4 runs (98 to 103 atoms): 530 to 855 s each on 16 vCPUs (AMD EPYC, Intel Xeon)."]}